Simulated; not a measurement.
{"material": "P-3m1 Ta₂C(01-11) on P6/mmm YB₂(11-20)", "family": "joints between two conductors", "design": {"substrate": "YB2", "film": "Ta2C", "fit": 1}, "method": "One abrupt interface between two stoichiometric slabs in vacuum, at 0 K, with the film strained to the substrate. Indices are on the axes of each space group's standard setting. Each crystal was relaxed beforehand in r²SCAN+rVV10 in VASP. The learned potential PET-MAD ranked its faces and endings, and with D3 chose the arrangement, and but for magnetic metals and some other magnets set the film's thinning and inner displacements and each slab's far face, which DFT holds as they are. r²SCAN+rVV10 in our DFT code (PAW, 480 eV, dipole correction) relaxed up to 6 Å on each side of the interface, and the same atoms of each slab alone, for up to three pairs of endings. The values are those of the pair with the highest work of separation less the cost of its two cuts, which is the potential's less what the bare slabs gain in DFT.", "check_against_measurements": {"summary": "The works were compared with published values for 30 pairs. The 6 pairs of solid elements, whose values rest on estimated surface energies, were 0.27 J/m² off (root mean square), but the 24 of a metal on a carbide, nitride or boride, mostly measured as liquid drops and then raised by 28% (the median by which the solid metals' calculated surface energies exceed their liquids' measured surface tensions), were 1.3 J/m² too high on average, and their differences hardly beat predicting none (1.15 against 1.26 J/m²). The work functions of 41 faces, nearly all of elements, were 0.31 eV off, and 0.11 eV too low on average. Works between other compounds, and the distance, are unchecked. About a fifth of the library was added after this comparison: most of its magnets, ordered alloys and semimetals, every crystal of over 24 atoms, and those with Pr, Nd or a noble gas.", "properties": {"work of separation": {"bar": "missed, with an error in a change of 1.18 J/m², against a bar of 0.45 and 1.44 for predicting no change", "least_change_taken_as_resolved": "1.45 J/m²"}, "contact potential": {"bar": "missed, with an error in a change of 0.41 eV, against a bar of 0.30 and 0.82 for predicting no change", "least_change_taken_as_resolved": "0.45 eV"}}}, "warnings": ["Nothing tests how far the two crystals would react in time, or whether this interface could be grown. Other faces, endings or oxygen contents can give very different values."], "caution": "Some of these results are doubtful; see the notes after them.", "substrate": {"formula": "YB2", "space_group": "P6/mmm", "lattice_lengths_A": [3.296, 3.296, 3.86], "face": "(11-20)", "cells_in_the_ending": 1, "outer_planes_before_relaxing": "YB₂, YB₂ at 1.6 Å", "on_the_relaxed_bare_face": "each element's outermost atom lies at a depth of 0.0 Å for Y and 0.4 Å for B", "bare_work_function_eV": 3.04}, "film": {"formula": "Ta2C", "space_group": "P-3m1", "lattice_lengths_A": [3.103, 3.103, 4.935], "face": "(01-11)", "cells_in_the_ending": 1, "outer_planes_before_relaxing": "TaC, Ta at 0.4 Å, TaC at 2.5 Å, Ta at 2.7 Å", "on_the_relaxed_bare_face": "each element's outermost atom lies at a depth of 0.0 Å for C and 0.1 Å for Ta", "note": "The lattice lengths are the unstrained crystal's, and the bare levels the strained film's.", "bare_work_function_eV": 4.55}, "fit": "5 cells of Ta₂C(01-11) on 4 of YB₂(11-20), with [5-4-13] along [1-102], in 88.1 Å² and 159 atoms; the film is strained by +1.6% and −0.5% in the plane and −0.3% along its normal", "values": {"work_of_separation_J_per_m2": 3.52, "shortest_distance_across_A": 2.23, "contact_potential_eV": 1.51}, "standard_errors": {}, "definitions": {"work_of_separation_J_per_m2": "The energy to part the interface into two relaxed slabs, with the film still strained.", "shortest_distance_across_A": "The shortest distance between an atom of the substrate and one of the film.", "contact_potential_eV": "The film's work function less the substrate's, on the bare faces that join."}, "search": ["the learned potential PET-MAD, with D3's dispersion, relaxed 32 placings, and has a work of separation of 3.75 J/m² for this one", "YB₂ ends, before relaxing and in one cell of its face, in YB₂, YB₂ at 1.6 Å", "Ta₂C ends, before relaxing and in one cell of its face, in TaC, Ta at 0.4 Å, TaC at 2.5 Å, Ta at 2.7 Å"], "other_endings": [], "bonding": "shortest distance across 2.23 Å (Ta–B, the film's atom first); contacts within 1.17 times their covalent radii and 0.7 Å of both atoms' shortest: Ta–B 15.9 per nm² at 2.23–2.76 Å, C–Y 5.7 per nm² at 2.41–2.80 Å, Ta–Y 4.5 per nm² at 2.76–3.03 Å", "structure": {"cell_A": [[7.72, 5.708, 0.0], [-7.72, 5.708, 0.0], [0.0, 0.0, 35.84]], "symbols": "Y B B Y B B Y B B Y B B Y B B Y B B Y B B Y B B Y B B Y B B Y B B Y B B Y B B Y B B Y B B Y B B Y B B Y B B Y B B Y B B Y B B Y B B Y B B Y B B Y B B Y B B Y B B Y B B Ta C Ta Ta C Ta Ta C Ta Ta C Ta Ta C Ta Ta C Ta Ta C Ta Ta C Ta Ta C Ta Ta C Ta Ta C Ta Ta C Ta Ta C Ta Ta C Ta Ta C Ta Ta C Ta Ta C Ta Ta C Ta Ta C Ta Ta C Ta Ta C Ta Ta C Ta Ta C Ta Ta C Ta Ta C Ta", "substrate_atoms": 84, "positions_from_the_learned_potential_A": [[3.87, 5.71, 7.0], [-1.93, 9.4, 7.44], [-1.93, 7.73, 7.44], [3.86, 2.86, 8.88], [-1.93, 6.62, 8.8], [5.79, 4.79, 8.8], [3.86, 5.71, 10.46], [-1.93, 9.51, 10.53], [-1.93, 7.62, 10.53], [-3.86, 8.56, 12.14], [-1.93, 6.66, 12.14], [5.79, 4.76, 12.14], [3.86, 5.73, 13.72], [-1.95, 9.51, 13.79], [-1.95, 7.61, 13.81], [-3.86, 8.56, 15.56], [-1.94, 6.61, 15.5], [5.78, 4.87, 15.17], [-3.85, 5.58, 17.1], [-2.12, 9.09, 17.64], [-1.97, 7.55, 17.02], [0.01, 5.71, 7.0], [1.93, 3.69, 7.44], [1.93, 2.02, 7.44], [0.0, 2.86, 8.88], [-5.79, 6.62, 8.8], [1.93, 4.79, 8.8], [0.0, 5.71, 10.46], [1.93, 3.8, 10.53], [1.93, 1.91, 10.53], [-0.0, 2.85, 12.14], [-5.79, 6.66, 12.14], [1.93, 4.76, 12.14], [-0.03, 5.71, 13.78], [1.95, 3.81, 13.79], [1.95, 1.9, 13.81], [0.12, 2.84, 15.57], [-5.77, 6.61, 15.51], [1.95, 4.86, 15.17], [7.5, 5.64, 17.04], [2.12, 3.39, 17.63], [1.99, 1.84, 17.02], [-7.71, 5.71, 7.0], [1.93, 9.4, 7.44], [1.93, 7.73, 7.44], [0.0, 8.56, 8.88], [1.93, 6.62, 8.8], [-5.79, 4.79, 8.8], [0.0, 0.0, 10.46], [1.93, 9.51, 10.53], [1.93, 7.62, 10.53], [-0.0, 8.56, 12.14], [1.93, 6.66, 12.14], [-5.79, 4.76, 12.14], [-7.68, 5.71, 13.78], [1.91, 9.48, 13.81], [1.91, 7.63, 13.75], [-0.11, 8.55, 15.56], [1.93, 6.66, 15.31], [-5.83, 4.69, 15.51], [0.22, 5.64, 17.04], [1.88, 9.35, 17.03], [1.96, 7.58, 16.76], [-3.85, 5.71, 7.0], [-1.93, 3.69, 7.44], [-1.93, 2.02, 7.44], [-3.86, 2.86, 8.88], [5.79, 6.62, 8.8], [-1.93, 4.79, 8.8], [-3.86, 5.71, 10.46], [-1.93, 3.8, 10.53], [-1.93, 1.91, 10.53], [3.86, 8.56, 12.14], [5.79, 6.66, 12.14], [-1.93, 4.76, 12.14], [-3.86, 5.68, 13.82], [-1.91, 3.78, 13.81], [-1.91, 1.92, 13.75], [3.86, 8.55, 15.49], [5.79, 6.66, 15.31], [-1.89, 4.69, 15.51], [3.86, 5.62, 17.0], [-1.88, 3.65, 17.03], [-1.95, 1.87, 16.76], [0.77, 5.15, 28.78], [0.77, 0.9, 28.84], [-0.77, 2.4, 28.54], [0.77, 0.76, 26.53], [-0.77, 2.3, 26.42], [0.77, 3.84, 26.24], [-0.77, 2.06, 24.24], [0.77, 3.61, 24.06], [-0.77, 5.17, 23.87], [0.78, 3.38, 21.87], [-0.79, 4.94, 21.71], [-0.75, 0.78, 21.52], [-0.88, 4.69, 19.62], [-2.37, 6.22, 19.33], [0.86, 2.06, 19.15], [3.86, 5.15, 28.78], [-3.86, 6.61, 28.84], [2.31, 2.4, 28.54], [-3.86, 6.46, 26.53], [2.32, 2.3, 26.42], [3.86, 3.84, 26.24], [2.31, 2.06, 24.24], [3.86, 3.61, 24.06], [2.31, 5.17, 23.87], [3.86, 3.39, 21.85], [2.31, 4.95, 21.7], [-5.39, 6.51, 21.55], [2.25, 4.75, 19.55], [0.7, 6.25, 19.33], [-3.86, 7.87, 18.97], [-2.31, 5.15, 28.78], [5.41, 6.61, 28.84], [3.86, 8.11, 28.54], [5.4, 6.46, 26.53], [3.86, 8.0, 26.42], [-2.32, 3.84, 26.24], [3.86, 7.76, 24.24], [-2.32, 3.61, 24.06], [-3.86, 5.17, 23.87], [-2.31, 3.34, 21.9], [-3.86, 4.94, 21.76], [3.86, 6.51, 21.48], [-3.87, 4.66, 19.73], [-5.35, 6.22, 19.34], [-2.25, 2.06, 18.94], [6.95, 5.15, 28.78], [-0.77, 6.61, 28.84], [-2.32, 8.11, 28.54], [-0.77, 6.46, 26.53], [-2.32, 8.0, 26.42], [-0.77, 9.55, 26.24], [-2.32, 7.76, 24.24], [-0.77, 9.32, 24.06], [5.4, 5.17, 23.87], [-0.78, 9.09, 21.87], [5.4, 4.95, 21.7], [-2.34, 6.51, 21.55], [5.46, 4.75, 19.55], [3.86, 6.27, 19.29], [-0.87, 7.76, 19.15], [-5.4, 5.15, 28.78], [2.32, 6.61, 28.84], [0.77, 8.11, 28.54], [2.32, 6.46, 26.53], [0.77, 8.0, 26.42], [2.31, 9.55, 26.24], [0.77, 7.76, 24.24], [2.31, 9.32, 24.06], [-6.95, 5.17, 23.87], [2.3, 9.05, 21.9], [0.79, 10.65, 21.71], [0.75, 6.49, 21.51], [0.87, 10.4, 19.62], [-0.7, 0.54, 19.33], [2.25, 7.77, 18.94]], "relaxed_positions_A": [[3.87, 5.71, 7.0], [-1.93, 9.4, 7.44], [-1.93, 7.73, 7.44], [3.86, 2.86, 8.88], [-1.93, 6.62, 8.8], [5.79, 4.79, 8.8], [3.86, 5.71, 10.46], [-1.93, 9.51, 10.53], [-1.93, 7.62, 10.53], [-3.86, 8.56, 12.14], [-1.93, 6.66, 12.14], [5.79, 4.76, 12.14], [3.86, 5.73, 13.76], [-1.94, 9.51, 13.77], [-1.95, 7.62, 13.79], [-3.86, 8.55, 15.55], [-1.95, 6.64, 15.5], [5.77, 4.85, 15.21], [-3.86, 5.59, 17.1], [-2.1, 9.2, 17.57], [-1.96, 7.59, 17.03], [0.01, 5.71, 7.0], [1.93, 3.69, 7.44], [1.93, 2.02, 7.44], [0.0, 2.86, 8.88], [-5.79, 6.62, 8.8], [1.93, 4.79, 8.8], [0.0, 5.71, 10.46], [1.93, 3.8, 10.53], [1.93, 1.91, 10.53], [0.0, 2.85, 12.14], [-5.79, 6.66, 12.14], [1.93, 4.76, 12.14], [-0.04, 5.71, 13.8], [1.94, 3.81, 13.77], [1.95, 1.92, 13.79], [0.1, 2.85, 15.52], [-5.77, 6.64, 15.5], [1.95, 4.85, 15.21], [7.5, 5.67, 17.06], [2.1, 3.49, 17.57], [1.96, 1.88, 17.03], [-7.71, 5.71, 7.0], [1.93, 9.4, 7.44], [1.93, 7.73, 7.44], [0.0, 8.56, 8.88], [1.93, 6.62, 8.8], [-5.79, 4.79, 8.8], [0.0, 0.0, 10.46], [1.93, 9.51, 10.53], [1.93, 7.62, 10.53], [0.0, 8.56, 12.14], [1.93, 6.66, 12.14], [-5.79, 4.76, 12.14], [-7.68, 5.71, 13.8], [1.91, 9.49, 13.79], [1.91, 7.63, 13.74], [-0.1, 8.56, 15.52], [1.93, 6.68, 15.33], [-5.84, 4.71, 15.51], [0.22, 5.67, 17.05], [1.87, 9.37, 17.02], [1.96, 7.63, 16.78], [-3.85, 5.71, 7.0], [-1.93, 3.69, 7.44], [-1.93, 2.02, 7.44], [-3.86, 2.86, 8.88], [5.79, 6.62, 8.8], [-1.93, 4.79, 8.8], [-3.86, 5.71, 10.46], [-1.93, 3.8, 10.53], [-1.93, 1.91, 10.53], [3.86, 8.56, 12.14], [5.79, 6.66, 12.14], [-1.93, 4.76, 12.14], [-3.86, 5.7, 13.84], [-1.92, 3.78, 13.79], [-1.91, 1.92, 13.74], [3.86, 8.57, 15.44], [5.79, 6.68, 15.33], [-1.88, 4.71, 15.51], [3.86, 5.68, 17.01], [-1.87, 3.66, 17.02], [-1.96, 1.92, 16.78], [0.77, 5.2, 28.79], [0.77, 0.95, 28.84], [-0.78, 2.45, 28.54], [0.77, 0.8, 26.54], [-0.77, 2.34, 26.43], [0.77, 3.89, 26.25], [-0.78, 2.1, 24.25], [0.77, 3.66, 24.06], [-0.77, 5.22, 23.88], [0.77, 3.43, 21.89], [-0.79, 5.01, 21.73], [-0.76, 0.84, 21.54], [-0.88, 4.78, 19.64], [-2.37, 6.3, 19.36], [0.83, 2.15, 19.13], [3.86, 5.2, 28.79], [-3.86, 6.66, 28.84], [2.31, 2.45, 28.54], [-3.86, 6.51, 26.54], [2.31, 2.34, 26.43], [3.86, 3.89, 26.25], [2.31, 2.1, 24.25], [3.86, 3.66, 24.06], [2.31, 5.22, 23.88], [3.86, 3.44, 21.87], [2.31, 5.0, 21.71], [-5.39, 6.59, 21.56], [2.26, 4.8, 19.57], [0.7, 6.3, 19.37], [-3.86, 7.94, 19.0], [-2.32, 5.2, 28.79], [5.4, 6.66, 28.84], [3.86, 8.16, 28.54], [5.4, 6.51, 26.54], [3.86, 8.05, 26.43], [-2.32, 3.89, 26.25], [3.86, 7.81, 24.25], [-2.32, 3.66, 24.06], [-3.86, 5.22, 23.88], [-2.32, 3.4, 21.9], [-3.86, 5.02, 21.77], [3.86, 6.56, 21.51], [-3.86, 4.77, 19.74], [-5.36, 6.3, 19.36], [-2.25, 2.11, 18.99], [6.95, 5.2, 28.79], [-0.77, 6.66, 28.84], [-2.32, 8.16, 28.54], [-0.77, 6.51, 26.54], [-2.32, 8.05, 26.43], [-0.78, 9.6, 26.25], [-2.32, 7.81, 24.25], [-0.78, 9.37, 24.06], [5.4, 5.22, 23.88], [-0.78, 9.14, 21.89], [5.4, 5.0, 21.71], [-2.33, 6.58, 21.56], [5.46, 4.8, 19.57], [3.86, 6.31, 19.33], [-0.84, 7.86, 19.13], [-5.4, 5.2, 28.79], [2.32, 6.66, 28.84], [0.77, 8.16, 28.54], [2.31, 6.51, 26.54], [0.77, 8.05, 26.43], [2.31, 9.6, 26.25], [0.77, 7.81, 24.25], [2.31, 9.37, 24.06], [-6.95, 5.22, 23.88], [2.31, 9.11, 21.9], [0.78, 10.72, 21.73], [0.76, 6.55, 21.54], [0.88, 10.49, 19.64], [-0.71, 0.59, 19.37], [2.25, 7.81, 18.99]], "largest_force_eV_per_A": 0.029}, "notes_on_the_results": {"warnings": ["The crystals have begun to react or mix, and the values include that. These atoms have lost at least half of their shortest bonds to their own crystal, and are bonded to the other: 2 B of YB₂ (from B to Ta)."]}, "run_times": ["structure search with the learned potential PET-MAD and D3 (159 atoms): 221 s on 16 vCPUs (AMD EPYC).", "r²SCAN+rVV10 relaxation of a slab in our DFT code, 3 runs (75 to 159 atoms): 64 to 778 s each on 16 vCPUs (Intel Xeon).", "r²SCAN+rVV10 single point of a slab in our DFT code, 3 runs (75 to 159 atoms): 66 to 349 s each on 16 vCPUs (Intel Xeon)."]}